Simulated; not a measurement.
{"material": "amorphous SiO₂/largely crystalline HfO₂ with an oxide layer of 75% Sr and 25% Tc", "family": "dipole layers between amorphous silica and largely crystalline hafnia", "design": {"dopant": "Tc", "codopant": "Sr", "share": 75}, "added_cations_1e14_per_cm2": {"Sr": 5.44, "Tc": 1.81}, "method": "Learned potentials made this structure. NEP89 quenched the two films, and PET-MAD relaxed them, and then, with every mass set to 25 u, melted the middle of the stack at 5000 K, held it at 3200 K for 4.5 ps, cooled it to 1400 K in 9 ps and then to 100 K, and relaxed it. r²SCAN at 500 eV (PAW, Γ point, dipole correction) then relaxed it for up to 12 steps, towards 0.12 eV/Å. Atoms tagged 0 stayed where the potentials put them, and those tagged 2 moved as one body. The undoped stacks' and crystalline oxides' values were calculated beforehand in the DFT code, with the same PAW files. A threshold shift is the vacuum step of a blank, which is the same stack with a layer of HfO₂, less this stack's. In trials with Tc alone, no chain of bonds joined the silica to the hafnia in 8 of 11 cells. The shift of such a cell is that of two separate faces with the oxide between them, and not of a bonded gate stack.", "check_against_measurements": "This method missed its check: for six elements, differences between mean shifts were 0.32 V off, where 0.25 was allowed and predicting no change gives 0.44. That supports a large change's direction, and not its size. The other quantities are unchecked. Measured with Sr alone, in other stacks: the most negative of five caps of unknown dose (Kirsch et al., Applied Physics Letters, 2008), whose shifts were 0.25 to 0.6 V in size (Sivasubramani et al., VLSI Symposium 2007). No measured shift was compared for Tc.", "limits": "There is no silicon channel, gate metal or fixed charge, and the layer was put at the interface by hand. The potentials have no explicit long-range electrostatics. PET-MAD's energies favour large dipoles more than r²SCAN's do, so it probably exaggerates differences between layers. The slab's free faces can set its gap. The melt's height is fixed by an assumed volume for each oxide, which the added thickness mostly repeats.", "note": "This is one small glass. Its step scatters from glass to glass by 0.6 to 1.2 V, depending on the layer, so only the mean of many is a prediction. A state's shares are as the DFT code divides it among the atoms, and another division would give other shares.", "zero_of_the_shifts": "The blank only adds HfO₂ to HfO₂, which should shift nothing, yet its vacuum step lies 0.26 ± 0.05 V from that of the stack with no layer, for an unknown cause. So the zero of these shifts is unsure by about that much, and those from the blank were mostly more negative than the measured ones.", "threshold_shift_of_all_cells_V": {"mean": -0.883, "standard_error": 0.09, "cells": 110, "mean_from_the_stack_with_no_layer": -0.602}, "r2SCAN": {"vacuum_step_hafnia_less_silica_eV": -0.298, "slab_gap_eV": 0.999, "highest_filled_state_shares": {"O": 0.95, "Si": 0.0, "Hf": 0.05, "Sr": 0.0, "Tc": 0.0}, "lowest_empty_state_shares": {"O": 0.48, "Si": 0.0, "Hf": 0.01, "Sr": 0.01, "Tc": 0.5}, "threshold_shift_V": -1.493, "largest_force_left_eV_per_angstrom": 0.259, "dopants": {"Sr": {"effective_coordination_number": 5.44, "oxygen_bond_angstrom": 2.521, "share_of_its_oxygens_on_Si": 0.48, "share_of_its_oxygens_on_Hf": 0.34}, "Tc": {"effective_coordination_number": 4.26, "oxygen_bond_angstrom": 1.748, "share_of_its_oxygens_on_Si": 0.0, "share_of_its_oxygens_on_Hf": 0.44}}, "Si_O_Si_bridges": 46, "oxygens_on_one_Si": 5, "O_O_bonds": 0}, "structure_from_the_learned_potentials": {"cell_angstrom": [10.5, 10.5, 30.0], "elements": "O O Si O Si O Si O O O O Si O Si O O Si O O O O O O Si O O O O Si O O O Si Si Si O O Si O O Si O Si O O Si Si O O Si O Si Si O Si Si O O O O O O O O O O O Si O O Si Si Hf O O Hf O Hf Hf O O O O O O Hf O Hf O O O O O Hf Hf O Hf Hf O O Hf Hf O O Hf Hf Hf O O Hf O Hf O O O O O O Hf Hf O O O Hf O Hf O O O O O O O O O O O O Hf O O O Hf Hf O Sr Sr O O O O O O Sr O Tc O Sr O Sr O Sr O Tc O", "tags": "111000110001001010101111110011110111101001001100010100001011100110110101222222112212222211212222122111211211212111222212121211211121111121121121111111111111111111111", "positions_angstrom": [[6.753, 2.704, 10.229], [3.291, 5.843, 9.847], [0.624, 6.446, 10.823], [10.055, 2.446, 9.045], [4.059, 4.326, 6.095], [10.076, 6.903, 7.886], [3.405, 6.403, 11.364], [7.548, 0.856, 12.46], [9.13, 8.247, 6.008], [6.52, 6.773, 7.85], [8.006, 0.011, 5.94], [4.557, 8.962, 10.717], [5.602, 4.932, 6.029], [1.937, 6.441, 5.787], [1.12, 7.663, 9.861], [5.473, 0.71, 6.677], [6.271, 5.522, 12.009], [7.048, 4.171, 8.081], [8.839, 4.111, 10.334], [9.766, 10.467, 7.793], [8.811, 0.284, 10.182], [5.585, 8.015, 9.947], [3.526, 9.503, 9.586], [3.193, 0.589, 9.457], [4.706, 1.092, 9.828], [9.793, 6.804, 11.728], [3.003, 5.303, 5.249], [2.064, 6.485, 7.412], [8.816, 0.076, 11.757], [4.2, 3.559, 10.185], [1.811, 3.514, 9.371], [6.482, 5.285, 10.393], [3.913, 1.186, 6.521], [8.359, 7.591, 11.433], [7.378, 4.114, 9.686], [5.528, 0.312, 14.234], [1.851, 6.144, 11.942], [9.46, 9.825, 6.303], [7.109, 6.95, 12.222], [7.665, 1.368, 8.134], [1.809, 9.397, 6.044], [8.12, 7.782, 9.85], [6.841, 5.403, 7.026], [6.835, 9.361, 8.053], [8.701, 9.012, 12.187], [0.185, 3.655, 10.021], [6.793, 7.977, 8.908], [0.389, 10.054, 5.519], [3.007, 0.001, 5.812], [5.893, 0.636, 12.754], [3.948, 2.685, 5.802], [3.151, 4.35, 9.141], [1.074, 7.456, 8.247], [0.328, 6.162, 5.482], [9.141, 1.09, 8.809], [9.542, 6.713, 6.36], [3.706, 7.951, 11.657], [3.537, 4.511, 7.575], [5.332, 9.926, 11.765], [10.197, 0.74, 12.291], [0.334, 5.302, 9.787], [3.166, 1.264, 7.967], [1.465, 8.93, 7.607], [0.467, 3.366, 11.594], [4.578, 5.615, 12.194], [2.218, 7.992, 5.282], [6.873, 4.406, 12.924], [5.239, 2.382, 10.572], [8.254, 5.712, 6.246], [2.003, 0.831, 10.58], [6.946, 0.243, 7.183], [1.365, 0.376, 12.115], [9.858, 8.874, 24.314], [2.854, 2.376, 22.745], [8.103, 4.78, 24.741], [8.107, 0.966, 23.226], [9.852, 2.379, 22.742], [4.605, 0.966, 23.229], [2.575, 7.868, 17.156], [4.657, 5.242, 17.135], [2.854, 7.624, 22.729], [1.106, 10.018, 24.746], [8.111, 6.474, 21.054], [8.109, 10.023, 24.747], [9.856, 5.097, 22.926], [6.356, 8.875, 24.318], [6.354, 10.351, 22.936], [1.108, 6.212, 23.209], [1.151, 3.724, 20.877], [4.126, 3.906, 14.661], [4.602, 10.022, 24.751], [8.108, 9.034, 20.958], [9.861, 7.625, 22.726], [2.856, 3.63, 24.327], [6.355, 3.633, 24.322], [8.104, 2.337, 24.698], [2.907, 2.542, 20.593], [9.854, 3.631, 24.324], [9.857, 10.351, 22.93], [10.04, 5.698, 15.2], [2.868, 7.932, 20.58], [8.06, 5.182, 19.467], [4.607, 2.335, 24.702], [9.843, 9.338, 19.069], [6.347, 7.968, 20.555], [1.106, 0.965, 23.224], [9.874, 2.681, 20.637], [4.57, 6.458, 21.063], [1.106, 7.576, 24.684], [9.821, 7.924, 20.573], [1.106, 4.774, 24.742], [1.186, 5.154, 19.424], [2.875, 4.089, 19.074], [0.943, 6.118, 17.365], [6.356, 5.098, 22.921], [8.109, 7.582, 24.68], [6.351, 2.377, 22.742], [2.858, 5.095, 22.928], [4.638, 5.181, 19.449], [8.107, 6.215, 23.207], [1.59, 8.705, 15.715], [4.607, 4.779, 24.743], [4.57, 8.946, 20.511], [2.856, 8.873, 24.317], [8.11, 3.727, 20.877], [8.157, 0.026, 19.507], [1.102, 2.332, 24.699], [2.916, 6.331, 15.252], [2.961, 6.621, 18.979], [1.122, 9.022, 20.905], [6.358, 7.628, 22.728], [1.08, 6.471, 20.955], [1.074, 1.223, 21.142], [2.56, 1.305, 19.039], [6.349, 4.069, 19.1], [8.128, 1.227, 21.143], [4.609, 7.581, 24.68], [5.694, 6.299, 14.839], [6.331, 2.551, 20.589], [2.856, 10.349, 22.933], [4.605, 3.758, 20.859], [8.26, 5.435, 17.194], [4.606, 6.214, 23.207], [1.014, 0.044, 19.495], [9.583, 6.685, 18.944], [8.828, 3.211, 12.655], [0.25, 7.944, 13.933], [2.194, 1.211, 13.207], [4.317, 8.541, 16.667], [4.61, 1.285, 21.036], [6.662, 1.338, 19.025], [6.323, 6.559, 19.085], [9.902, 4.175, 19.112], [6.551, 7.727, 16.954], [6.75, 9.17, 18.83], [9.727, 6.315, 16.798], [9.221, 7.906, 16.393], [3.373, 9.741, 14.314], [5.157, 2.022, 12.169], [4.62, 0.024, 18.67], [9.858, 1.32, 19.141], [2.747, 3.336, 12.484], [1.476, 9.332, 12.503], [4.367, 5.405, 15.442], [2.358, 9.123, 18.695]]}, "structure_after_r2SCAN": {"cell_angstrom": [10.5, 10.5, 30.0], "elements": "O O Si O Si O Si O O O O Si O Si O O Si O O O O O O Si O O O O Si O O O Si Si Si O O Si O O Si O Si O O Si Si O O Si O Si Si O Si Si O O O O O O O O O O O Si O O Si Si Hf O O Hf O Hf Hf O O O O O O Hf O Hf O O O O O Hf Hf O Hf Hf O O Hf Hf O O Hf Hf Hf O O Hf O Hf O O O O O O Hf Hf O O O Hf O Hf O O O O O O O O O O O O Hf O O O Hf Hf O Sr Sr O O O O O O Sr O Tc O Sr O Sr O Sr O Tc O", "tags": "111000110001001010101111110011110111101001001100010100001011100110110101222222112212222211212222122111211211212111222212121211211121111121121121111111111111111111111", "positions_angstrom": [[6.663, 2.714, 10.237], [3.308, 5.893, 9.784], [0.607, 6.467, 10.836], [10.055, 2.446, 9.045], [4.059, 4.326, 6.095], [10.076, 6.903, 7.886], [3.402, 6.43, 11.308], [7.491, 0.876, 12.467], [9.13, 8.247, 6.008], [6.52, 6.773, 7.85], [8.006, 0.011, 5.94], [4.538, 8.983, 10.709], [5.602, 4.932, 6.029], [1.937, 6.441, 5.787], [1.118, 7.66, 9.855], [5.473, 0.71, 6.677], [6.258, 5.554, 11.986], [7.048, 4.171, 8.081], [8.797, 4.044, 10.337], [9.766, 10.467, 7.793], [8.762, 0.285, 10.163], [5.591, 8.047, 9.957], [3.518, 9.52, 9.571], [3.133, 0.593, 9.445], [4.595, 1.133, 9.918], [9.79, 6.865, 11.745], [3.003, 5.303, 5.249], [2.064, 6.485, 7.412], [8.749, 0.117, 11.737], [4.139, 3.603, 10.245], [1.769, 3.588, 9.37], [6.491, 5.307, 10.376], [3.913, 1.186, 6.521], [8.345, 7.609, 11.419], [7.337, 4.095, 9.691], [5.516, 0.248, 14.272], [1.866, 6.108, 11.885], [9.46, 9.825, 6.303], [7.097, 6.976, 12.211], [7.665, 1.368, 8.134], [1.809, 9.397, 6.044], [8.127, 7.778, 9.832], [6.841, 5.403, 7.026], [6.835, 9.361, 8.053], [8.623, 9.053, 12.152], [0.134, 3.675, 10.034], [6.793, 7.977, 8.908], [0.389, 10.054, 5.519], [3.007, 0.001, 5.812], [5.854, 0.627, 12.789], [3.948, 2.685, 5.802], [3.132, 4.379, 9.142], [1.074, 7.456, 8.247], [0.328, 6.162, 5.482], [9.141, 1.09, 8.809], [9.542, 6.713, 6.36], [3.659, 7.978, 11.624], [3.537, 4.511, 7.575], [5.282, 9.945, 11.782], [10.117, 0.801, 12.268], [0.239, 5.325, 9.817], [3.166, 1.264, 7.967], [1.465, 8.93, 7.607], [0.425, 3.389, 11.607], [4.584, 5.666, 12.133], [2.218, 7.992, 5.282], [6.838, 4.446, 12.92], [5.161, 2.414, 10.645], [8.254, 5.712, 6.246], [1.85, 0.835, 10.431], [6.946, 0.243, 7.183], [1.276, 0.445, 11.983], [9.149, 10.04, 24.078], [2.145, 3.543, 22.51], [7.394, 5.947, 24.505], [7.397, 2.133, 22.99], [9.143, 3.545, 22.507], [3.896, 2.133, 22.993], [1.859, 8.924, 17.073], [3.888, 6.205, 16.987], [2.145, 8.791, 22.493], [0.397, 11.185, 24.51], [7.428, 7.647, 20.789], [7.4, 11.189, 24.511], [9.147, 6.264, 22.691], [5.647, 10.042, 24.082], [5.645, 11.518, 22.701], [0.398, 7.379, 22.973], [0.444, 4.873, 20.658], [3.511, 4.717, 14.634], [3.893, 11.189, 24.516], [7.403, 10.207, 20.727], [9.152, 8.791, 22.491], [2.147, 4.796, 24.091], [5.646, 4.8, 24.086], [7.394, 3.503, 24.462], [2.208, 3.673, 20.369], [9.145, 4.798, 24.089], [9.148, 11.518, 22.695], [9.539, 6.314, 15.4], [2.171, 9.105, 20.4], [7.294, 6.329, 19.222], [3.898, 3.501, 24.467], [9.144, 10.477, 18.824], [5.641, 9.116, 20.313], [0.397, 2.132, 22.989], [9.163, 3.858, 20.403], [3.893, 7.639, 20.854], [0.397, 8.743, 24.449], [9.107, 9.095, 20.359], [0.397, 5.941, 24.507], [0.559, 6.282, 19.219], [2.203, 5.186, 18.856], [0.264, 7.354, 17.324], [5.647, 6.265, 22.685], [7.4, 8.749, 24.444], [5.642, 3.544, 22.506], [2.148, 6.262, 22.693], [3.942, 6.319, 19.279], [7.397, 7.382, 22.971], [1.06, 9.621, 15.473], [3.898, 5.946, 24.507], [3.869, 10.108, 20.278], [2.146, 10.04, 24.081], [7.406, 4.894, 20.627], [7.451, 1.182, 19.272], [0.392, 3.498, 24.464], [2.231, 7.181, 14.956], [2.283, 7.721, 18.851], [0.404, 10.196, 20.688], [5.649, 8.794, 22.492], [0.319, 7.647, 20.686], [0.362, 2.386, 20.899], [1.848, 2.438, 18.8], [5.62, 5.184, 18.883], [7.426, 2.398, 20.898], [3.9, 8.748, 24.444], [4.992, 7.162, 14.654], [5.621, 3.688, 20.366], [2.147, 11.516, 22.697], [3.899, 4.916, 20.686], [7.396, 6.535, 16.971], [3.897, 7.38, 22.972], [0.303, 1.208, 19.27], [8.701, 7.918, 18.562], [8.788, 3.218, 12.7], [-0.041, 8.328, 13.923], [2.161, 1.289, 13.018], [3.672, 9.343, 16.539], [3.902, 2.433, 20.779], [5.954, 2.478, 18.793], [5.598, 7.692, 18.847], [9.208, 5.418, 18.853], [5.991, 8.932, 16.626], [6.063, 10.305, 18.58], [8.973, 7.289, 16.712], [8.624, 8.755, 15.881], [3.179, 9.829, 14.125], [5.125, 2.033, 12.243], [3.924, 1.164, 18.446], [9.152, 2.491, 18.899], [2.664, 3.478, 12.533], [1.372, 9.398, 12.344], [3.674, 6.283, 15.297], [1.67, 10.263, 18.495]]}, "run_times": ["melt and quench of 2 cells with the learned potential PET-MAD, 64 runs (165 atoms): 2,570 to 5,866 s each on 4 vCPUs (AMD EPYC, Intel Xeon).", "r²SCAN relaxation, 127 runs (165 atoms): 171 to 1,228 s each on 16 vCPUs (AMD EPYC, Intel Xeon).", "HSE06 single point, 4 runs (165 atoms): 699 to 2,235 s each on 16 vCPUs (AMD EPYC, Intel Xeon)."]}